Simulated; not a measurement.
{"formula": "PrScO3", "space_group": "Pnma", "property": "relaxed structure and ground state", "method": {"name": "PBE", "program": "VASP 6.6.1", "in_general": "The crystal is relaxed with density functional theory in VASP, a plane-wave PAW code, using PBE, a GGA functional, with spin. DFT starts from a learned potential's guess (PET-MAD or PET-OMat) where that lies near the starting structure, and from the starting structure too where the guess goes far. A few collinear magnetic orders are tried wherever a moment survives, and the relaxation keeps the starting symmetry unless such an order lowers it. All this is at 0 K, for perfectly ordered crystals, without zero-point energy, spin–orbit coupling, a Hubbard U or long-range dispersion forces. VASP gives the energies, forces and stresses, and our own optimiser moves the atoms and the cell, with the stress corrected for the finite cutoff.", "caveats": ["Holding 4f in the core can leave false steps in formation energy against La and Lu, which keep it in the valence. We haven't measured them in PBE. A frozen 4f shell overstates the lanthanides' contraction. In our r²SCAN tests against measured cells, insulators' volumes were typically 2% too large with Pr or Nd and 1 to 2% too small with Dy to Tm, against 0.5% too large with Y, La or Lu.", "Our PAW files hold the 4f electrons of Pr in the core, as those of a trivalent ion, so its 4f moments and levels are left out unless a method treats that shell by name."]}, "notes": ["Pr is calculated as trivalent, with its 4f electrons held in the core, so their moment and levels are left out.", "Holding 4f in the core can leave false steps in formation energy against La and Lu, which keep it in the valence. We haven't measured them in PBE. A frozen 4f shell overstates the lanthanides' contraction. In our r²SCAN tests against measured cells, insulators' volumes were typically 2% too large with Pr or Nd and 1 to 2% too small with Dy to Tm, against 0.5% too large with Y, La or Lu."], "structure": {"cell": {"a": 5.842, "b": 8.105, "c": 5.639}, "sites": [["Pr", "4c", 0.0538, 0.25, 0.4848], ["Sc", "4a", 0, 0, 0], ["O", "4c", 0.4613, 0.25, 0.6062], ["O", "8d", 0.2019, 0.5565, 0.7014]], "relaxed_in": "PBE", "starting_structure": "a measured one from the Crystallography Open Database", "before_relaxation": {"space_group": "Pnma", "cell": {"a": 5.78, "b": 8.025, "c": 5.608}, "sites": [["Pr", "4c", 0.0507, 0.25, 0.4879], ["Sc", "4a", 0, 0, 0], ["O", "4c", 0.4605, 0.25, 0.6052], ["O", "8d", 0.1992, 0.5555, 0.6977]]}}, "values": {"volume_Å3_per_atom": 13.35, "density_g_per_cm3": 5.82, "formation_energy_eV_per_atom": -3.453, "band_gap_eV": 4.31, "least_direct_gap_eV": 4.31, "magnetic_order_without_4f_moments": "none"}, "measured": ["Measured at 298 K: a = 5.780 Å, b = 8.025 Å and c = 5.608 Å (Gesing et al., Zeitschrift für Kristallographie - New Crystal Structures 224, 365, 2009; COD 8103032). The relaxed volume is 2.6% larger. In the measured cell, the relaxed fractional coordinates put every atom within 0.03 Å of its measured place."], "notes_on_the_results": {"notes": ["Relaxed PrScO₃: space group Pnma, 20 atoms in the primitive cell, 13.35 Å³ per atom, 5.82 g/cm³", "Neighbours: Pr has 8 O at 2.37 to 2.90 Å [1 more O at 3.38 Å]. Sc has 6 O (2 at 2.11, 2 at 2.12 and 2 at 2.13 Å) [ScO₆ octahedron]. O1 has 2 Sc at 2.12 Å (145° apart) and 2 Pr at 2.37 and 2.48 Å. O2 has 2 Sc at 2.11 and 2.13 Å (147° apart) and 3 Pr (1 at 2.41, 1 at 2.65 and 1 at 2.90 Å). The shortest Pr–Sc distance is 3.30 Å and Pr–Pr 3.94 Å.", "Formation energy: −3.453 eV per atom, from double hcp Pr (space group P6_3/mmc), hcp Sc (space group P6_3/mmc) and O₂ molecules.", "Magnetism: no moments survive from a start with parallel spins. Pr's 4f moment is left out, since its 4f electrons are held in the core.", "Band gap (PBE): 4.31 eV, direct, at Γ."]}, "run_times": {"this_calculation": ["VASP, PBE single point, 2 runs (20 atoms): 90 s (24 k-points, spin-polarised, light settings) and 1.8 min (72 k-points) on 32 vCPUs (AMD EPYC).", "The learned potential PET-OMat, finite-difference Hessian to precondition DFT's relaxation (20 atoms): 11 s on 4 vCPUs (AMD EPYC).", "VASP, PBE relaxation (20 atoms, 24 k-points, 3 steps): 2.1 min on 32 vCPUs (AMD EPYC).", "VASP, PBE single point with band energies (20 atoms, 36 k-points, bands at 76 k-points): 4.3 min on 32 vCPUs (AMD EPYC).", "Together these used 5.2 vCPU-hours."]}}